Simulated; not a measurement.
{"material": "amorphous SiO₂/largely crystalline HfO₂ with an oxide layer of 50% Po and 50% Y, at 3.6×10¹⁴ cations/cm²", "family": "thinner and thicker dipole layers between amorphous silica and largely crystalline hafnia", "design": {"dopant": "Y", "codopant": "Po", "share": 50, "cations": 4}, "added_cations_1e14_per_cm2": {"Po": 1.81, "Y": 1.81}, "method": "Learned potentials made this structure. NEP89 quenched the two films, and PET-MAD relaxed them, and then, with every mass set to 25 u, melted the middle of the stack at 5000 K, held it at 3200 K for 4.5 ps, cooled it to 1400 K in 9 ps and then to 100 K, and relaxed it. r²SCAN at 500 eV (PAW, Γ point, dipole correction) then relaxed it for up to 12 steps, towards 0.12 eV/Å. Atoms tagged 0 stayed where the potentials put them, and those tagged 2 moved as one body. The undoped stacks' and crystalline oxides' values were calculated beforehand in the DFT code, with the same PAW files. A threshold shift is the vacuum step of a blank, which is the same stack with a layer of HfO₂, less this stack's. The blank's layer has as many cations as this one. What HSE06 adds to the blank is taken from a blank with eight. No cell was tested for whether bonds still join the silica to the hafnia.", "check_against_measurements": "At this dose the method failed its check. With La, Al and Y, mean shifts from the blank were 0.165 V off, where predicting no shift gives 0.166, though the three came out in the measured order. From the stack with no layer, which wasn't the check's zero, they were 0.05 V off. The measured values were interpolated or scaled from other doses, and the other elements and quantities are unchecked at this one. No measured shift was compared for Po. Measured with Y alone, in other stacks: −0.14 V for 0.1 nm of its oxide, and −0.22 V for 0.7 nm (Zheng et al., IEEE Transactions on Electron Devices, 2022).", "limits": "There is no silicon channel, gate metal or fixed charge, and the layer was put at the interface by hand. The potentials have no explicit long-range electrostatics. PET-MAD's energies favour large dipoles more than r²SCAN's do, so it probably exaggerates differences between layers. The slab's free faces can set its gap. The melt's height is fixed by an assumed volume for each oxide, which the added thickness mostly repeats.", "note": "This is one small glass. Its step scatters from glass to glass by 0.6 to 1.2 V, depending on the layer, so only the mean of many is a prediction. A state's shares are as the DFT code divides it among the atoms, and another division would give other shares.", "zero_of_the_shifts": "The blank only adds HfO₂ to HfO₂, which should shift nothing, yet its vacuum step lies 0.21 ± 0.05 V from that of the stack with no layer, for an unknown cause. So the zero of these shifts is unsure by about that much, and those from the blank were mostly more negative than the measured ones.", "threshold_shift_of_all_cells_V": {"mean": -0.517, "standard_error": 0.073, "cells": 127, "mean_from_the_stack_with_no_layer": -0.297}, "r2SCAN": {"vacuum_step_hafnia_less_silica_eV": -0.387, "slab_gap_eV": 3.667, "highest_filled_state_shares": {"O": 0.9, "Si": 0.0, "Hf": 0.04, "Po": 0.06, "Y": 0.0}, "lowest_empty_state_shares": {"O": 0.46, "Si": 0.01, "Hf": 0.08, "Po": 0.43, "Y": 0.01}, "threshold_shift_V": -1.533, "largest_force_left_eV_per_angstrom": 0.095, "dopants": {"Po": {"effective_coordination_number": 3.36, "oxygen_bond_angstrom": 2.026, "share_of_its_oxygens_on_Si": 0.0, "share_of_its_oxygens_on_Hf": 0.86}, "Y": {"effective_coordination_number": 4.7, "oxygen_bond_angstrom": 2.24, "share_of_its_oxygens_on_Si": 0.44, "share_of_its_oxygens_on_Hf": 0.56}}, "Si_O_Si_bridges": 46, "oxygens_on_one_Si": 4, "O_O_bonds": 0}, "structure_from_the_learned_potentials": {"cell_angstrom": [10.5, 10.5, 28.0], "elements": "O O O O O O O O Si O Si O O O Si O Si O O Si O Si O O Si Si Si O O O Si O O O Si O Si O O O Si O O O O O O O O Si Si Si Si O Si O O O O Si O O Si O Si O Si O O O Si Si Hf O O Hf Hf O O O O Hf O O O O O Hf O Hf O O O O Hf O O Hf O Hf O Hf O O O O O O Hf O O O O Hf Hf Hf O Hf O O Hf O O O Hf O Hf O O O Hf Hf O O Hf O Hf O O O Hf O Hf O O O Po Y O O O O O Y Po", "tags": "00101010110110110010100000011110010101010110100010100010111100111010101121212222121221211112112121121212221122221211212211212212212211211112121111111111111", "positions_angstrom": [[5.346, 7.885, 5.527], [6.791, 5.822, 5.928], [7.881, 10.142, 14.76], [0.037, 2.566, 6.743], [6.696, 3.558, 12.247], [3.437, 4.273, 8.162], [6.32, 6.138, 11.909], [1.665, 0.792, 5.775], [3.697, 8.866, 11.279], [7.268, 1.454, 10.736], [1.586, 2.216, 6.537], [7.273, 4.762, 9.941], [7.737, 8.348, 12.128], [2.336, 8.826, 7.273], [8.247, 0.814, 9.532], [1.467, 3.359, 9.651], [7.77, 0.373, 6.376], [4.191, 5.452, 5.903], [5.951, 1.443, 13.375], [1.474, 7.513, 7.75], [8.808, 5.164, 12.063], [8.383, 5.905, 6.197], [7.542, 0.557, 7.971], [5.347, 9.317, 7.723], [9.937, 8.491, 5.987], [5.214, 8.133, 8.838], [2.143, 9.734, 5.912], [10.428, 3.249, 11.618], [4.998, 8.335, 12.112], [3.915, 8.456, 9.727], [9.074, 9.094, 11.51], [5.153, 6.782, 7.923], [8.458, 3.424, 8.062], [10.231, 8.066, 11.09], [2.932, 2.97, 8.977], [3.649, 10.439, 11.501], [5.375, 6.476, 6.325], [8.103, 6.383, 14.279], [8.534, 5.994, 7.822], [2.338, 8.078, 11.734], [9.028, 3.075, 6.564], [8.5, 1.722, 13.145], [9.885, 5.02, 9.735], [8.937, 9.77, 6.076], [0.919, 5.853, 11.627], [9.098, 7.178, 5.45], [3.725, 9.862, 5.471], [1.899, 6.135, 6.97], [8.637, 9.863, 10.16], [8.52, 4.809, 8.932], [6.37, 7.707, 11.524], [2.922, 4.879, 6.731], [5.168, 9.394, 6.095], [10.449, 7.977, 7.441], [9.103, 0.444, 13.98], [0.84, 8.941, 5.208], [6.421, 7.956, 9.912], [9.69, 1.636, 9.602], [1.459, 1.139, 10.958], [0.471, 2.291, 10.404], [6.382, 10.398, 5.662], [2.355, 1.893, 7.923], [1.145, 7.313, 10.912], [3.803, 2.22, 10.098], [7.082, 1.919, 12.33], [8.192, 1.866, 5.867], [3.035, 1.439, 11.38], [2.261, 3.598, 5.939], [1.542, 7.219, 9.348], [8.988, 4.465, 5.712], [10.219, 4.816, 11.305], [7.279, 4.908, 11.547], [3.884, 2.392, 22.367], [10.241, 7.922, 15.61], [2.595, 4.145, 22.737], [5.431, 7.638, 17.184], [1.219, 4.144, 21.267], [0.096, 9.395, 20.971], [7.876, 5.888, 20.776], [7.871, 9.389, 20.776], [1.551, 2.433, 17.067], [3.881, 9.392, 22.368], [8.552, 4.903, 16.83], [5.35, 5.893, 20.969], [5.035, 7.642, 22.788], [6.639, 4.015, 19.069], [2.623, 9.393, 20.784], [5.559, 3.851, 17.039], [9.531, 9.798, 17.686], [0.179, 7.936, 17.581], [6.252, 4.304, 15.183], [7.841, 7.641, 22.728], [3.625, 6.142, 16.659], [3.789, 5.438, 13.825], [1.218, 7.645, 21.269], [4.76, 8.099, 15.276], [2.59, 0.643, 22.739], [2.862, 9.584, 18.722], [1.519, 7.714, 19.158], [3.886, 5.892, 22.365], [7.213, 0.642, 19.19], [6.47, 4.144, 21.262], [9.601, 2.121, 17.601], [10.281, 7.645, 22.792], [5.037, 4.143, 22.79], [2.593, 7.645, 22.74], [10.25, 0.748, 15.057], [1.491, 4.161, 19.117], [9.129, 9.392, 22.36], [2.626, 5.896, 20.784], [0.099, 2.395, 20.971], [5.345, 9.395, 20.972], [3.884, 4.076, 18.282], [9.131, 2.394, 22.36], [2.785, 2.382, 18.639], [0.387, 0.708, 16.972], [5.032, 0.644, 22.792], [0.059, 4.05, 17.431], [7.839, 0.645, 22.725], [10.28, 0.644, 22.789], [8.423, 8.115, 15.081], [7.609, 7.771, 16.78], [7.842, 4.146, 22.738], [6.615, 7.639, 19.16], [6.462, 0.644, 21.26], [7.873, 2.402, 20.777], [7.748, 9.27, 18.557], [0.102, 5.896, 20.976], [10.284, 4.142, 22.791], [1.39, 0.668, 19.123], [1.216, 0.644, 21.267], [9.131, 5.892, 22.363], [10.447, 4.158, 15.407], [0.99, 5.982, 17.369], [6.465, 7.644, 21.259], [6.088, 9.63, 17.289], [2.654, 5.903, 18.541], [3.904, 0.74, 18.374], [9.182, 7.429, 18.773], [2.624, 2.39, 20.785], [7.854, 5.855, 18.589], [5.347, 2.395, 20.971], [7.995, 2.49, 18.722], [9.22, 4.269, 19.004], [4.507, 2.457, 15.851], [3.205, 2.332, 12.658], [3.114, 6.942, 14.858], [4.638, 3.372, 13.863], [9.622, 9.921, 12.794], [6.848, 2.27, 17.044], [3.934, 7.85, 18.518], [6.095, 5.791, 17.453], [1.638, 9.473, 17.099], [5.935, 0.746, 15.794], [8.453, 4.461, 14.838]]}, "structure_after_r2SCAN": {"cell_angstrom": [10.5, 10.5, 28.0], "elements": "O O O O O O O O Si O Si O O O Si O Si O O Si O Si O O Si Si Si O O O Si O O O Si O Si O O O Si O O O O O O O O Si Si Si Si O Si O O O O Si O O Si O Si O Si O O O Si Si Hf O O Hf Hf O O O O Hf O O O O O Hf O Hf O O O O Hf O O Hf O Hf O Hf O O O O O O Hf O O O O Hf Hf Hf O Hf O O Hf O O O Hf O Hf O O O Hf Hf O O Hf O Hf O O O Hf O Hf O O O Po Y O O O O O Y Po", "tags": "00101010110110110010100000011110010101010110100010100010111100111010101121212222121221211112112121121212221122221211212211212212212211211112121111111111111", "positions_angstrom": [[5.346, 7.885, 5.527], [6.791, 5.822, 5.928], [7.896, 10.316, 14.597], [0.037, 2.566, 6.743], [6.597, 3.577, 12.094], [3.437, 4.273, 8.162], [6.319, 6.176, 11.874], [1.665, 0.792, 5.775], [3.678, 8.853, 11.259], [7.182, 1.446, 10.637], [1.586, 2.216, 6.537], [7.229, 4.82, 9.872], [7.731, 8.407, 12.115], [2.336, 8.826, 7.273], [8.226, 0.831, 9.501], [1.46, 3.36, 9.627], [7.77, 0.373, 6.376], [4.191, 5.452, 5.903], [5.884, 1.484, 13.26], [1.474, 7.513, 7.75], [8.765, 5.094, 11.99], [8.383, 5.905, 6.197], [7.542, 0.557, 7.971], [5.347, 9.317, 7.723], [9.937, 8.491, 5.987], [5.214, 8.133, 8.838], [2.143, 9.734, 5.912], [10.48, 3.242, 11.62], [4.992, 8.365, 12.088], [3.903, 8.414, 9.715], [9.071, 9.12, 11.434], [5.153, 6.782, 7.923], [8.458, 3.424, 8.062], [10.198, 8.055, 11.047], [2.932, 2.97, 8.977], [3.633, 10.427, 11.442], [5.375, 6.476, 6.325], [8.182, 6.439, 14.066], [8.534, 5.994, 7.822], [2.31, 8.086, 11.718], [9.028, 3.075, 6.564], [8.459, 1.822, 12.943], [9.887, 4.988, 9.727], [8.937, 9.77, 6.076], [0.883, 5.863, 11.627], [9.098, 7.178, 5.45], [3.725, 9.862, 5.471], [1.899, 6.135, 6.97], [8.629, 9.869, 10.089], [8.52, 4.809, 8.932], [6.359, 7.744, 11.509], [2.922, 4.879, 6.731], [5.168, 9.394, 6.095], [10.449, 7.977, 7.441], [9.102, 0.591, 13.813], [0.84, 8.941, 5.208], [6.433, 7.991, 9.899], [9.658, 1.663, 9.61], [1.442, 1.105, 10.875], [0.467, 2.29, 10.384], [6.382, 10.398, 5.662], [2.355, 1.893, 7.923], [1.124, 7.31, 10.902], [3.795, 2.227, 10.103], [6.997, 1.955, 12.211], [8.192, 1.866, 5.867], [3.001, 1.413, 11.352], [2.261, 3.598, 5.939], [1.531, 7.207, 9.342], [8.988, 4.465, 5.712], [10.219, 4.794, 11.3], [7.228, 4.928, 11.474], [3.924, 2.529, 22.029], [10.293, 8.066, 15.27], [2.636, 4.282, 22.399], [5.524, 7.805, 16.815], [1.259, 4.281, 20.929], [0.137, 9.531, 20.633], [7.917, 6.024, 20.439], [7.911, 9.526, 20.438], [1.598, 2.584, 16.76], [3.921, 9.529, 22.03], [8.588, 5.017, 16.581], [5.39, 6.03, 20.631], [5.075, 7.779, 22.45], [6.689, 4.182, 18.751], [2.663, 9.529, 20.447], [5.533, 4.092, 16.795], [9.604, 9.949, 17.406], [0.228, 8.08, 17.244], [6.199, 4.454, 14.884], [7.881, 7.778, 22.391], [3.663, 5.758, 16.33], [3.628, 5.478, 13.451], [1.258, 7.782, 20.931], [4.587, 7.994, 15.016], [2.63, 0.779, 22.401], [2.896, 9.672, 18.38], [1.545, 7.862, 18.83], [3.927, 6.029, 22.027], [7.267, 0.793, 18.823], [6.51, 4.281, 20.924], [9.633, 2.278, 17.252], [10.322, 7.782, 22.454], [5.077, 4.28, 22.452], [2.633, 7.782, 22.402], [10.308, 0.933, 14.791], [1.524, 4.291, 18.768], [9.17, 9.529, 22.022], [2.667, 6.033, 20.446], [0.139, 2.531, 20.633], [5.386, 9.531, 20.634], [3.986, 4.177, 18.214], [9.172, 2.53, 22.023], [2.859, 2.495, 18.314], [0.449, 0.853, 16.705], [5.073, 0.78, 22.454], [0.116, 4.186, 17.098], [7.88, 0.782, 22.387], [10.32, 0.78, 22.451], [8.499, 8.247, 14.686], [7.654, 8.03, 16.378], [7.883, 4.282, 22.4], [6.657, 7.793, 18.817], [6.503, 0.781, 20.922], [7.913, 2.538, 20.439], [7.801, 9.42, 18.225], [0.142, 6.032, 20.638], [10.324, 4.279, 22.453], [1.444, 0.794, 18.774], [1.256, 0.781, 20.929], [9.171, 6.028, 22.025], [10.469, 4.372, 15.08], [1.091, 6.146, 17.004], [6.506, 7.781, 20.921], [6.066, 9.763, 17.007], [2.709, 5.98, 18.243], [3.946, 0.825, 18.026], [9.213, 7.57, 18.405], [2.665, 2.527, 20.447], [7.921, 5.989, 18.312], [5.387, 2.531, 20.634], [8.04, 2.658, 18.387], [9.298, 4.399, 18.717], [4.432, 2.649, 15.726], [3.1, 2.282, 12.646], [2.982, 6.776, 14.73], [4.532, 3.489, 13.71], [9.619, 9.985, 12.684], [6.877, 2.509, 16.716], [3.903, 7.893, 18.022], [6.21, 5.982, 17.111], [1.684, 9.602, 16.759], [5.884, 0.942, 15.635], [8.428, 4.537, 14.632]]}, "run_times": ["melt and quench of 2 cells with the learned potential PET-MAD, 64 runs (155 atoms): 2,011 to 4,575 s each on 4 vCPUs (AMD EPYC, Intel Xeon).", "r²SCAN relaxation, 128 runs (155 atoms): 317 to 1,698 s each on 16 vCPUs (AMD EPYC, Intel Xeon).", "HSE06 single point, 4 runs (155 atoms): 602 to 861 s each on 16 vCPUs (AMD EPYC)."]}